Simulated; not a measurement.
{"formula": "Zr3Ga3Al", "space_group": "C2/m", "property": "Bader charges", "method": {"name": "r²SCAN, with Bader's analysis of the density", "program": "our DFT code", "known_error": "In our tests on over 100 crystals, our DFT code's and VASP's mean charges of an element differed by 0.01 e in the median, and by about 0.3 e at most, in perchlorates, where our DFT code's match a calculation with all the electrons."}, "notes": ["Sites are numbered by element in the order of the structure's list, and are given only where an element's atoms differ by 0.05 e or more.", "A Bader charge is not an oxidation state: in a salt it's usually smaller, and in an alloy it also counts how the atoms share the space.", "Our own script averages the atoms' charges, and gives any maximum of the density on a bond between two like atoms of a non-metal or metalloid to those atoms.", "Electrons between the atoms, as in an electride, count as an atom's unless the density has a maximum there."], "structure": {"cell": {"a": 10.323, "b": 3.971, "c": 13.409, "beta": 108.95}, "sites": [["Zr", "4i", 0.0112, 0, 0.3736], ["Zr", "4i", 0.1104, 0, 0.9247], ["Zr", "4i", 0.2402, 0, 0.2264], ["Ga", "4i", 0.3716, 0, 0.4575], ["Ga", "4i", 0.3859, 0, 0.9249], ["Ga", "4i", 0.4869, 0, 0.7772], ["Al", "4i", 0.2709, 0, 0.6175]], "relaxed_in": "r²SCAN", "starting_structure": "a calculated one from the Alexandria database"}, "values": {"mean_charges_e": {"Zr": 1.3, "Ga": -1.52, "Al": 0.65}, "charges_of_unlike_sites_e": {"Zr1": 1.28, "Zr2": 1.35, "Zr3": 1.28, "Ga1": -1.66, "Ga2": -1.32, "Ga3": -1.59}, "mean_basin_volumes_Å3": {"Zr": 16.5, "Ga": 22.6, "Al": 12.6}}, "ground_state": {"method": "r²SCAN", "program": "our DFT code", "energy_above_hull_meV_per_atom": 15, "magnetic_order": "none"}, "run_times": {"this_property": ["Our DFT code, r²SCAN single point with Bader charges (14 atoms, 405 k-points): 20 s on 16 vCPUs (AMD EPYC)."]}}